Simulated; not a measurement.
{"material": "amorphous La₀.₇Ga₀.₃O₁.₅ on GaN", "family": "amorphous insulators on GaN and silicon carbide", "design": {"channel": "GaN", "host": "La", "guest": "Ga", "share": 0.3, "nitrogen": 0}, "what": "one cell of amorphous La₀.₇Ga₀.₃O₁.₅", "formula": "Ga12La28O60", "method": "Quenched from the melt with the learned potential PET-MAD, which also gave the vibrations, and relaxed with its cell in r²SCAN (our DFT code). The gap with vibrations is from one snapshot, so its difference from the gap at rest is noisy. A gap is at Γ. It passes over one filled level for every 20 anions, and up to as many empty ones that are spread over fewer than ten atoms. The optical permittivity is from r²SCAN in VASP.", "check_against_measurements": {"summary": "Barriers for holes were compared with 18 photoemission values from three groups, mostly of simple oxides on GaN. A change of insulator within one group's values was 0.63 eV off, against 1.03 eV for predicting no change, but among the metal oxides alone it was hardly better than predicting no change. Barriers for electrons failed the same check (1.6 eV off, no better than no change), and oxynitrides, the interface's own dipole and the other properties are unchecked.", "properties": {"barrier for holes": {"bar": "missed, with an error in a change of 0.63 eV, where 0.5 was allowed and predicting no change gives 1.03", "least_change_taken_as_resolved": "0.65 eV"}}, "failed": {"barrier for electrons": "an error in a change of 1.63 eV, against a bar of 0.50 and 1.60 for predicting no change"}}, "known_limit": "Against 12 measured cases on GaN and SiC, ten of this method's conduction edges were within about 0.8 eV, as often high as low. MgO's was about 3 eV too low, and that of an oxide of Al and Ti 1.5 eV too high. So a change in the barrier for electrons between insulators was no better than predicting none.", "caveats": ["By our own rule, a cell is partly crystallised if its cations' strongest Bragg peak is over half a perfect crystal's. Glassy ones have 0.15 to 0.4 of it, and some lie between.", "The hybrid's gaps of these glasses can miss those of real films by about 2 eV either way. Silica's is 9.9 eV against a measured 8.9 (Afanas'ev and Stesmans, 2000), and MgO's barriers on GaN are 2.3 eV for holes and 0.1 for electrons, against a measured 1.2 and 2.8 (Supardan and colleagues, 2019)."], "quench_ps": 13.8, "partly_crystallised": false, "density_g_cm3": 5.81, "optical_permittivity_zz": 3.97, "gap_ev": {"r2scan": 3.795, "hse06": 4.82, "dielectric_dependent_pbe0": 5.574, "dielectric_dependent_pbe0_with_vibrations": 5.176}, "cations": {"Ga": {"anions_around": 4.083, "median_bond_angstrom": 1.859}, "La": {"anions_around": 6.607, "median_bond_angstrom": 2.479}}, "largest_force_left_ev_angstrom": 0.052, "structure_from_learned_potential": {"lattice_angstrom": [[11.806, 0.0, 0.0], [0.0, 11.806, 0.0], [0.0, 0.0, 11.806]], "sites_fractional": [["O", 0.0014, 0.6664, 0.6958], ["Ga", 0.8212, 0.9986, 0.1818], ["La", 0.7152, 0.3531, 0.4793], ["Ga", 0.6496, 0.5887, 0.2268], ["O", 0.4341, 0.4351, 0.529], ["O", 0.8708, 0.7217, 0.4918], ["O", 0.6044, 0.4168, 0.1078], ["Ga", 0.3705, 0.9761, 0.8524], ["Ga", 0.8103, 0.1479, 0.945], ["La", 0.7221, 0.3485, 0.7843], ["O", 0.3224, 0.5957, 0.6957], ["O", 0.4966, 0.6058, 0.1939], ["La", 0.9113, 0.0872, 0.4177], ["La", 0.8877, 0.5976, 0.347], ["O", 0.4866, 0.7295, 0.5296], ["O", 0.7562, 0.2015, 0.3465], ["O", 0.6488, 0.7284, 0.3171], ["O", 0.264, 0.9561, 0.9654], ["La", 0.7666, 0.0802, 0.6736], ["O", 0.5021, 0.924, 0.2991], ["La", 0.1365, 0.5967, 0.8067], ["Ga", 0.4127, 0.3093, 0.4368], ["O", 0.3821, 0.2327, 0.0964], ["O", 0.2947, 0.5697, 0.3146], ["O", 0.1342, 0.2135, 0.9806], ["La", 0.1669, 0.2265, 0.1832], ["O", 0.7313, 0.9648, 0.3111], ["La", 0.6915, 0.8215, 0.5037], ["O", 0.1817, 0.4437, 0.5454], ["La", 0.7542, 0.3103, 0.1751], ["O", 0.5428, 0.8237, 0.0943], ["O", 0.0623, 0.9548, 0.4355], ["La", 0.419, 0.4165, 0.196], ["O", 0.4099, 0.4957, 0.9872], ["O", 0.9095, 0.4145, 0.4519], ["O", 0.7635, 0.8709, 0.1125], ["O", 0.0522, 0.8551, 0.0443], ["La", 0.4192, 0.6974, 0.0172], ["O", 0.3354, 0.0011, 0.6994], ["O", 0.2365, 0.052, 0.2624], ["O", 0.7873, 0.6052, 0.1566], ["La", 0.1125, 0.0785, 0.824], ["La", 0.1568, 0.5951, 0.1472], ["O", 0.1352, 0.4017, 0.8148], ["La", 0.9924, 0.3705, 0.9581], ["O", 0.5335, 0.2956, 0.341], ["Ga", 0.5566, 0.4438, 0.9635], ["O", 0.1293, 0.8679, 0.7854], ["O", 0.0645, 0.2218, 0.3866], ["Ga", 0.4918, 0.179, 0.994], ["O", 0.462, 0.8496, 0.8543], ["O", 0.5434, 0.2964, 0.9032], ["La", 0.5807, 0.0926, 0.3827], ["O", 0.0142, 0.7059, 0.2333], ["O", 0.6957, 0.0813, 0.8593], ["O", 0.788, 0.7625, 0.8881], ["O", 0.9572, 0.3263, 0.1838], ["O", 0.0243, 0.5666, 0.9848], ["O", 0.2743, 0.8584, 0.4834], ["La", 0.8949, 0.7222, 0.0459], ["O", 0.2978, 0.787, 0.1761], ["O", 0.543, 0.0486, 0.0521], ["O", 0.6276, 0.5189, 0.8486], ["O", 0.6348, 0.2405, 0.6388], ["O", 0.9027, 0.4232, 0.7759], ["La", 0.0203, 0.3284, 0.627], ["La", 0.2193, 0.065, 0.4809], ["La", 0.5408, 0.5817, 0.6581], ["La", 0.4591, 0.1768, 0.6883], ["O", 0.861, 0.9451, 0.5724], ["Ga", 0.6365, 0.8552, 0.2228], ["La", 0.1046, 0.8876, 0.243], ["O", 0.8646, 0.2189, 0.5791], ["Ga", 0.1608, 0.8384, 0.9379], ["O", 0.6716, 0.7248, 0.6693], ["Ga", 0.9922, 0.3511, 0.3356], ["O", 0.3917, 0.1305, 0.8767], ["O", 0.4008, 0.1649, 0.4963], ["Ga", 0.3117, 0.4503, 0.6321], ["La", 0.8187, 0.6255, 0.7443], ["O", 0.6206, 0.0078, 0.5517], ["La", 0.4118, 0.7316, 0.3442], ["O", 0.9264, 0.1368, 0.8407], ["O", 0.7082, 0.4826, 0.3285], ["O", 0.3511, 0.3348, 0.7263], ["O", 0.9638, 0.0224, 0.2301], ["O", 0.2315, 0.698, 0.9533], ["O", 0.2871, 0.3321, 0.3436], ["La", 0.3829, 0.9773, 0.1455], ["O", 0.7829, 0.1183, 0.0936], ["O", 0.118, 0.1482, 0.6441], ["O", 0.8011, 0.3053, 0.9687], ["La", 0.3495, 0.8094, 0.6455], ["La", 0.6498, 0.8996, 0.938], ["Ga", 0.2122, 0.4648, 0.3933], ["O", 0.7053, 0.4838, 0.6302], ["La", 0.2928, 0.3325, 0.9206], ["O", 0.0785, 0.4828, 0.3143], ["O", 0.2164, 0.4106, 0.1061], ["La", 0.0107, 0.8262, 0.5815]]}, "structure_after_r2scan": {"lattice_angstrom": [[12.217, 0.131, -0.019], [0.131, 11.871, -0.247], [-0.019, -0.247, 11.211]], "sites_fractional": [["O", 0.0219, 0.6588, 0.6553], ["Ga", 0.8136, 0.9812, 0.1764], ["La", 0.7216, 0.3627, 0.4858], ["Ga", 0.654, 0.6018, 0.2276], ["O", 0.4366, 0.4423, 0.5424], ["O", 0.8501, 0.7234, 0.499], ["O", 0.5942, 0.4027, 0.0953], ["Ga", 0.3847, 0.954, 0.8418], ["Ga", 0.8241, 0.1251, 0.9462], ["La", 0.713, 0.3887, 0.8115], ["O", 0.3218, 0.5889, 0.7167], ["O", 0.5062, 0.6077, 0.1832], ["La", 0.9191, 0.0912, 0.4089], ["La", 0.8908, 0.5977, 0.3393], ["O", 0.4704, 0.739, 0.5357], ["O", 0.7538, 0.2013, 0.3532], ["O", 0.6342, 0.7439, 0.3121], ["O", 0.2724, 0.9483, 0.9518], ["La", 0.7736, 0.0993, 0.6775], ["O", 0.4944, 0.9303, 0.2934], ["La", 0.1269, 0.5875, 0.7974], ["Ga", 0.4173, 0.3105, 0.4532], ["O", 0.367, 0.2273, 0.0939], ["O", 0.3008, 0.567, 0.317], ["O", 0.1365, 0.1956, 0.9794], ["La", 0.1819, 0.2245, 0.1904], ["O", 0.7149, 0.9631, 0.3018], ["La", 0.6824, 0.8429, 0.5034], ["O", 0.1887, 0.4467, 0.5587], ["La", 0.7375, 0.2928, 0.1697], ["O", 0.534, 0.8396, 0.0653], ["O", 0.071, 0.9663, 0.4502], ["La", 0.4358, 0.4249, 0.2188], ["O", 0.3753, 0.4837, 0.013], ["O", 0.9084, 0.4283, 0.458], ["O", 0.7488, 0.867, 0.0877], ["O", 0.0626, 0.8608, 0.0383], ["La", 0.4173, 0.6914, 1.0], ["O", 0.3343, 0.9987, 0.6944], ["O", 0.2405, 0.048, 0.2613], ["O", 0.7878, 0.6232, 0.1567], ["La", 0.1114, 0.0674, 0.8221], ["La", 0.1633, 0.5869, 0.1416], ["O", 0.1228, 0.3931, 0.8148], ["La", 0.9886, 0.3756, 0.973], ["O", 0.5391, 0.3095, 0.3559], ["Ga", 0.5143, 0.4383, 0.964], ["O", 0.1342, 0.8542, 0.7683], ["O", 0.0576, 0.2298, 0.368], ["Ga", 0.5023, 0.1855, 0.0178], ["O", 0.4476, 0.8105, 0.8211], ["O", 0.5158, 0.2901, 0.898], ["La", 0.5812, 0.105, 0.3652], ["O", 0.0263, 0.7011, 0.2369], ["O", 0.7184, 0.0391, 0.8692], ["O", 0.8223, 0.7455, 0.8671], ["O", 0.9228, 0.362, 0.1844], ["O", 0.0241, 0.5716, 0.986], ["O", 0.2659, 0.8494, 0.4616], ["La", 0.907, 0.7335, 0.0486], ["O", 0.3074, 0.7974, 0.1663], ["O", 0.5802, 0.1357, 0.1424], ["O", 0.5691, 0.544, 0.8702], ["O", 0.6468, 0.2619, 0.6668], ["O", 0.8923, 0.4404, 0.7779], ["La", 0.0249, 0.3293, 0.6277], ["La", 0.2364, 0.0599, 0.4953], ["La", 0.5323, 0.6085, 0.6686], ["La", 0.4841, 0.1661, 0.7005], ["O", 0.8533, 0.958, 0.5598], ["Ga", 0.6241, 0.8608, 0.2035], ["La", 0.1186, 0.8806, 0.2512], ["O", 0.8741, 0.2258, 0.5755], ["Ga", 0.17, 0.8329, 0.9317], ["O", 0.6682, 0.7533, 0.6856], ["Ga", 0.9884, 0.3622, 0.3313], ["O", 0.4688, 0.0674, 0.9036], ["O", 0.4119, 0.1661, 0.501], ["Ga", 0.3185, 0.444, 0.6471], ["La", 0.8343, 0.6309, 0.695], ["O", 0.6167, 0.0294, 0.5672], ["La", 0.4122, 0.744, 0.3379], ["O", 0.9317, 0.1135, 0.8319], ["O", 0.7051, 0.4917, 0.3283], ["O", 0.3479, 0.314, 0.7237], ["O", 0.9446, 0.9565, 0.2467], ["O", 0.2296, 0.6906, 0.9468], ["O", 0.2961, 0.3333, 0.3505], ["La", 0.3856, 0.9845, 0.1352], ["O", 0.8347, 0.113, 0.106], ["O", 0.1233, 0.1519, 0.6424], ["O", 0.7998, 0.283, 0.9579], ["La", 0.3118, 0.7925, 0.642], ["La", 0.6616, 0.8558, 0.8859], ["Ga", 0.217, 0.4679, 0.4002], ["O", 0.6925, 0.5037, 0.6405], ["La", 0.277, 0.3226, 0.9214], ["O", 0.0861, 0.4808, 0.3199], ["O", 0.1693, 0.4, 0.0891], ["La", 0.0006, 0.8373, 0.579]]}, "run_times": ["r²SCAN and HSE06 on the channel's crystal in our DFT code (4 atoms): 11 s on 16 vCPUs (Intel Xeon).", "melt, quench and vibrations of the glass with PET-MAD, 6 runs (100 atoms): 1,603 to 2,159 s each on 4 vCPUs (AMD EPYC).", "r²SCAN relaxation of the glass in our DFT code, 6 runs (100 atoms): 119 to 457 s each on 16 vCPUs (AMD EPYC, Intel Xeon).", "levels of the glass in our DFT code, once with HSE06 and twice with dielectric-dependent PBE0, 6 runs (100 atoms): 349 to 1,596 s each on 16 vCPUs (AMD EPYC, Intel Xeon).", "melt and quench of the insulator on the channel with PET-MAD, 10 runs (277 atoms): 1,409 to 2,857 s each on 16 vCPUs (AMD EPYC).", "r²SCAN relaxation of the stack in our DFT code, 10 runs (367 atoms): 384 to 1,024 s each on 16 vCPUs (AMD EPYC, Intel Xeon)."]}